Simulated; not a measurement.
{"formula": "TaCrAlC", "space_group": "P6_3mc", "property": "electric field gradients and quadrupole couplings", "method": {"name": "r²SCAN", "program": "dft", "known_error": "In our tests on 74 crystals, none a known magnet or with a U, 83 quadrupole couplings lay typically 10% from the measured ones, but small ones can be far off, and in four salts with nearly degenerate d orbitals Fe's Mössbauer splittings were mostly 1.6 to 3 times too large."}, "notes": ["The gradients are for atoms at rest. Vzz is the tensor's principal value of largest size. A coupling is the size of eQVzz/h, for the isotope's tabulated quadrupole moment Q (Stone, IAEA, INDC(NDS)-0833, 2021).", "Spin–orbit coupling is left out, which can move the gradients at and beside Ta. In our tests it moved some heavy elements' by next to nothing, and Bi's in Bi₂Se₃ by over half.", "The remaining notes are on the crystal's structure and ground state.", "r²SCAN puts the magnetic metals Cr, Fe and Co too low in energy beside many of their compounds, so one that has been made can seem unstable, most of all where that element is among its competing phases.", "A non-collinear magnetic order, of which none was calculated, may be lower.", "r²SCAN can give a metal moments that are too large, or that the real one lacks, and can choose the wrong order."], "caution": "Some of these results are doubtful; see the notes after them.", "values": {"sites": {"Ta": {"Vzz_1e21_V_per_m2": 13.9, "asymmetry": 0.15, "isotope": "181Ta", "quadrupole_coupling_size_MHz": 1065, "highest_NQR_line_MHz": 228}, "Cr": {"Vzz_1e21_V_per_m2": 1.71, "asymmetry": 0.15, "isotope": "53Cr", "quadrupole_coupling_size_MHz": 6.2, "highest_NQR_line_MHz": 3.11}, "Al": {"Vzz_1e21_V_per_m2": -3.78, "asymmetry": 0.03, "Vzz_axis": "along c", "isotope": "27Al", "quadrupole_coupling_size_MHz": 13.4, "highest_NQR_line_MHz": 4.02}, "C": {"Vzz_1e21_V_per_m2": 0.45, "asymmetry": 0.14}}}, "structure": {"cell": {"a": 3.005, "c": 13.459}, "sites": [["Ta", "2b", "1/3", "2/3", 0], ["Cr", "2b", "1/3", "2/3", 0.3274], ["Al", "2b", "1/3", "2/3", 0.6683], ["C", "2a", 0, 0, 0.4017]], "relaxed_in": "r²SCAN", "starting_structure": "a calculated one from the Open Quantum Materials Database"}, "ground_state": {"method": "r²SCAN", "program": "dft", "energy_above_hull_meV_per_atom": 150, "magnetic_order": "antiferromagnetic"}, "notes_on_the_results": {"notes": ["Among the atoms of Al, Vzz lies along 2 different directions.", "By Löwdin's projections, Al's p orbital along the axis of Vzz holds 0.97 electrons, and the two across it 0.68 each on average. These counts move charge from anions to cations, so they compare only between sites with like neighbours, and to about 0.03 electron. In our tests such counts followed large changes of a gradient, but not always those of about 10%.", "At Ta, Cr and C, a coarser mesh of k-points may change the gradient by up to a quarter, or by 0.04 × 10²¹ V/m² where it is small.", "The gradients are those of the magnetic state, whose order, uneven filling of the orbitals or slight distortion can give a site a gradient or an asymmetry that the structure's symmetry forbids. Where it makes a site's atoms differ, the largest is given. Vzz runs from +13.5 to +13.9 at Ta, from +0.40 to +1.71 at Cr and from +0.43 to +0.45 at C. An NQR line leaves out the hyperfine field of that order, which would split it.", "The remaining notes are on the crystal's structure and ground state.", "In its magnetic order, a distortion shifts atoms by up to 0.03 Å, which is averaged out in the structure that is given."]}, "run_times": {"this_property": ["r²SCAN single point with electric field gradients, 2 runs (32 atoms, spin-polarised): 81 s (120 k-points) and 2.1 min (234 k-points) on 16 vCPUs (Intel Xeon).", "r²SCAN single point (32 atoms, 256 k-points, spin-polarised): 2.6 min on 16 vCPUs (Intel Xeon).", "Together these used 98 vCPU-minutes."]}}